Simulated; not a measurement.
{"series": "recombinative desorption, as the face changes (reaction: SiH₃* + H* → SiH₄(g); crystal: InN; cover of the other sites: H)", "what_changes": "the face", "about": "These values are gathered from the members' own records, and the series may have further members that aren't given here. A pair of members is compared in the methods that have both. The methods disagree on it if two put it in opposite orders, each by more than any stated margin, and it's otherwise too close to tell if one is within that margin. Signs are counted likewise. A percentage is null where the mean size is within the margin. Agreement between methods doesn't show that they're right.", "quantities": [{"quantity": "the barrier from the lowest earlier minimum on the surface to the saddle, in eV", "methods_and_checks": ["Plane-wave PAW DFT on slabs in the DFT code, with no zero-point terms. A learned potential proposed the structures, r²SCAN+rVV10 converged them, and any other method is a single point on those. This sort of step missed our check against measurements. Against 6 measured barriers to the desorption of H₂ from Si, Ge and diamond, and of HCl and HBr from Ge, with zero-point terms added and the lowest of our mechanisms for each, r²SCAN+rVV10 was off by 0.33 eV on average (15% of their mean size), and too high in 4. On the same structures the error was 0.34 eV (15%) in HSE06-D3(BJ), 0.43 eV (19%) in rev-vdW-DF2, 0.49 eV (21%) in RPBE. Of 8 differences over 0.3 eV between those cases, r²SCAN+rVV10 had the right sign in 8, and was off by 0.63 eV (39%) on average. Most of the references rest on desorption peaks with an assumed prefactor, and are uncertain by about 15%. The largest misses, on diamond, are each for one mechanism. RPBE has no dispersion term, so can put a state that dispersion binds, as it does a large adsorbed molecule, far too high. The methods' agreement is therefore also counted without it."], "members": [{"member": "(000-1), at two neighbouring top atoms (N–SiH₃ and N–H), with one top atom in four uncovered", "note": "No path was found."}, {"member": "(0001), at two neighbouring top atoms (In–SiH₃ and In–H), with one top atom in four uncovered", "note": "Its own record lists a doubt. One of its states has partly filled levels, and so no true spin state. The program warned of one of its states in rev-vdW-DF2 and RPBE.", "r²SCAN+rVV10": 1.12, "HSE06-D3(BJ)": 1.3, "rev-vdW-DF2": 1.06, "RPBE": 1.21}, {"member": "(0001)-2×2 with N adatoms, at an adatom and the nearest rest atom (N–SiH₃ and In–H)", "note": "Its own record lists a doubt.", "r²SCAN+rVV10": 2.81, "HSE06-D3(BJ)": 2.95, "rev-vdW-DF2": 2.54, "RPBE": 2.47}], "agreement": {"margin": 0.03, "all methods but RPBE": {"on_each_member's_sign": {"agree": 2, "disagree": 0}, "on_each_pair's_order": {"agree": 1, "disagree": 0}}, "all methods": {"on_each_member's_sign": {"agree": 2, "disagree": 0}, "on_each_pair's_order": {"agree": 1, "disagree": 0}}, "HSE06-D3(BJ) against r²SCAN+rVV10": {"on_each_member's_sign": {"agree": 2, "disagree": 0}, "on_each_pair's_order": {"agree": 1, "disagree": 0}, "mean_difference": 0.16, "mean_absolute_difference_as_percent_of_the_mean_size": 8.1, "mean_absolute_difference_in_changes_between_members_as_percent_of_their_mean_size": 2.4}, "rev-vdW-DF2 against r²SCAN+rVV10": {"on_each_member's_sign": {"agree": 2, "disagree": 0}, "on_each_pair's_order": {"agree": 1, "disagree": 0}, "mean_difference": -0.165, "mean_absolute_difference_as_percent_of_the_mean_size": 8.4, "mean_absolute_difference_in_changes_between_members_as_percent_of_their_mean_size": 12.4}, "RPBE against r²SCAN+rVV10": {"on_each_member's_sign": {"agree": 2, "disagree": 0}, "on_each_pair's_order": {"agree": 1, "disagree": 0}, "mean_difference": -0.125, "mean_absolute_difference_as_percent_of_the_mean_size": 10.9, "mean_absolute_difference_in_changes_between_members_as_percent_of_their_mean_size": 25.4}}}, {"quantity": "the largest rise on the whole way from the reactants to the products, any desorption included, in eV", "methods_and_checks": ["Plane-wave PAW DFT on slabs in the DFT code, with no zero-point terms. A learned potential proposed the structures, r²SCAN+rVV10 converged them, and any other method is a single point on those. This sort of step missed our check against measurements. Against 6 measured barriers to the desorption of H₂ from Si, Ge and diamond, and of HCl and HBr from Ge, with zero-point terms added and the lowest of our mechanisms for each, r²SCAN+rVV10 was off by 0.33 eV on average (15% of their mean size), and too high in 4. On the same structures the error was 0.34 eV (15%) in HSE06-D3(BJ), 0.43 eV (19%) in rev-vdW-DF2, 0.49 eV (21%) in RPBE. Of 8 differences over 0.3 eV between those cases, r²SCAN+rVV10 had the right sign in 8, and was off by 0.63 eV (39%) on average. Most of the references rest on desorption peaks with an assumed prefactor, and are uncertain by about 15%. The largest misses, on diamond, are each for one mechanism. RPBE has no dispersion term, so can put a state that dispersion binds, as it does a large adsorbed molecule, far too high. The methods' agreement is therefore also counted without it."], "members": [{"member": "(000-1), at two neighbouring top atoms (N–SiH₃ and N–H), with one top atom in four uncovered", "note": "No path was found."}, {"member": "(0001), at two neighbouring top atoms (In–SiH₃ and In–H), with one top atom in four uncovered", "note": "Its own record lists a doubt. One of its states has partly filled levels, and so no true spin state.", "r²SCAN+rVV10": 1.15, "HSE06-D3(BJ)": 1.41, "rev-vdW-DF2": 1.06, "RPBE": 1.21}, {"member": "(0001)-2×2 with N adatoms, at an adatom and the nearest rest atom (N–SiH₃ and In–H)", "note": "Its own record lists a doubt.", "r²SCAN+rVV10": 3.22, "HSE06-D3(BJ)": 3.48, "rev-vdW-DF2": 2.85, "RPBE": 2.47}], "agreement": {"margin": 0.03, "all methods but RPBE": {"on_each_member's_sign": {"agree": 2, "disagree": 0}, "on_each_pair's_order": {"agree": 1, "disagree": 0}}, "all methods": {"on_each_member's_sign": {"agree": 2, "disagree": 0}, "on_each_pair's_order": {"agree": 1, "disagree": 0}}, "HSE06-D3(BJ) against r²SCAN+rVV10": {"on_each_member's_sign": {"agree": 2, "disagree": 0}, "on_each_pair's_order": {"agree": 1, "disagree": 0}, "mean_difference": 0.26, "mean_absolute_difference_as_percent_of_the_mean_size": 11.9, "mean_absolute_difference_in_changes_between_members_as_percent_of_their_mean_size": 0.0}, "rev-vdW-DF2 against r²SCAN+rVV10": {"on_each_member's_sign": {"agree": 2, "disagree": 0}, "on_each_pair's_order": {"agree": 1, "disagree": 0}, "mean_difference": -0.23, "mean_absolute_difference_as_percent_of_the_mean_size": 10.5, "mean_absolute_difference_in_changes_between_members_as_percent_of_their_mean_size": 13.5}, "RPBE against r²SCAN+rVV10": {"on_each_member's_sign": {"agree": 2, "disagree": 0}, "on_each_pair's_order": {"agree": 1, "disagree": 0}, "mean_difference": -0.345, "mean_absolute_difference_as_percent_of_the_mean_size": 18.5, "mean_absolute_difference_in_changes_between_members_as_percent_of_their_mean_size": 39.1}}}, {"quantity": "the reaction energy, in eV", "methods_and_checks": ["Plane-wave PAW DFT on slabs in the DFT code, with no zero-point terms. A learned potential proposed the structures, r²SCAN+rVV10 converged them, and any other method is a single point on those. This sort of step missed our check against measurements. Against 6 measured barriers to the desorption of H₂ from Si, Ge and diamond, and of HCl and HBr from Ge, with zero-point terms added and the lowest of our mechanisms for each, r²SCAN+rVV10 was off by 0.33 eV on average (15% of their mean size), and too high in 4. On the same structures the error was 0.34 eV (15%) in HSE06-D3(BJ), 0.43 eV (19%) in rev-vdW-DF2, 0.49 eV (21%) in RPBE. Of 8 differences over 0.3 eV between those cases, r²SCAN+rVV10 had the right sign in 8, and was off by 0.63 eV (39%) on average. Most of the references rest on desorption peaks with an assumed prefactor, and are uncertain by about 15%. The largest misses, on diamond, are each for one mechanism. RPBE has no dispersion term, so can put a state that dispersion binds, as it does a large adsorbed molecule, far too high. The methods' agreement is therefore also counted without it."], "members": [{"member": "(000-1), at two neighbouring top atoms (N–SiH₃ and N–H), with one top atom in four uncovered", "r²SCAN+rVV10": 5.24, "HSE06-D3(BJ)": 5.59, "rev-vdW-DF2": 5.16, "RPBE": 4.51}, {"member": "(0001), at two neighbouring top atoms (In–SiH₃ and In–H), with one top atom in four uncovered", "note": "Its own record lists a doubt. One of its states has partly filled levels, and so no true spin state.", "r²SCAN+rVV10": 1.15, "HSE06-D3(BJ)": 1.41, "rev-vdW-DF2": 0.83, "RPBE": 0.5}, {"member": "(0001)-2×2 with N adatoms, at an adatom and the nearest rest atom (N–SiH₃ and In–H)", "note": "Its own record lists a doubt.", "r²SCAN+rVV10": 3.22, "HSE06-D3(BJ)": 3.48, "rev-vdW-DF2": 2.85, "RPBE": 2.39}], "agreement": {"margin": 0.03, "all methods but RPBE": {"on_each_member's_sign": {"agree": 3, "disagree": 0}, "on_each_pair's_order": {"agree": 3, "disagree": 0}}, "all methods": {"on_each_member's_sign": {"agree": 3, "disagree": 0}, "on_each_pair's_order": {"agree": 3, "disagree": 0}}, "HSE06-D3(BJ) against r²SCAN+rVV10": {"on_each_member's_sign": {"agree": 3, "disagree": 0}, "on_each_pair's_order": {"agree": 3, "disagree": 0}, "mean_difference": 0.29, "mean_absolute_difference_as_percent_of_the_mean_size": 9.1, "mean_absolute_difference_in_changes_between_members_as_percent_of_their_mean_size": 2.2}, "rev-vdW-DF2 against r²SCAN+rVV10": {"on_each_member's_sign": {"agree": 3, "disagree": 0}, "on_each_pair's_order": {"agree": 3, "disagree": 0}, "mean_difference": -0.257, "mean_absolute_difference_as_percent_of_the_mean_size": 8.0, "mean_absolute_difference_in_changes_between_members_as_percent_of_their_mean_size": 7.1}, "RPBE against r²SCAN+rVV10": {"on_each_member's_sign": {"agree": 3, "disagree": 0}, "on_each_pair's_order": {"agree": 3, "disagree": 0}, "mean_difference": -0.737, "mean_absolute_difference_as_percent_of_the_mean_size": 23.0, "mean_absolute_difference_in_changes_between_members_as_percent_of_their_mean_size": 4.4}}}]}